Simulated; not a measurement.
{"formula": "Bi2Te3", "space_group": "R-3m", "property": "relaxed structure and ground state", "method": {"name": "r²SCAN", "program": "ABINIT 10.8.3", "in_general": "The crystal is relaxed with density functional theory in ABINIT, a plane-wave PAW code, using r²SCAN, a meta-GGA functional, with spin. DFT starts from a learned potential's guess (PET-MAD or PET-OMat) where that lies near the starting structure, and from the starting structure too where the guess goes far. A few collinear magnetic orders are tried wherever a moment survives, and the relaxation keeps the starting symmetry unless such an order lowers it. All this is at 0 K, for perfectly ordered crystals, without zero-point energy, spin–orbit coupling, a Hubbard U or long-range dispersion forces. ABINIT's PAW files are the JTH set, which was made with PBE.", "caveats": ["Spin–orbit coupling, which is left out, may narrow or close this gap. In our tests on 266 insulators with bismuth, pooled over methods from PBE and r²SCAN to hybrids and G₀W₀, it took 0.45 eV off the gap in the median, and up to 1.7."]}, "values": {"volume_Å3_per_atom": 36.82, "density_g_per_cm3": 7.22, "formation_energy_eV_per_atom": -0.273, "band_gap_eV": 0.94, "least_direct_gap_eV": 0.94, "magnetic_order": "none"}, "structure": {"cell": {"a": 4.419, "c": 32.664}, "sites": [["Bi", "6c", 0, 0, 0.3962], ["Te", "3a", 0, 0, 0], ["Te", "6c", 0, 0, 0.2183]], "relaxed_in": "r²SCAN", "starting_structure": "a measured one from the Crystallography Open Database", "before_relaxation": {"space_group": "R-3m", "cell": {"a": 4.395, "c": 30.44}, "sites": [["Bi", "6c", 0, 0, 0.4005], ["Te", "3a", 0, 0, 0], ["Te", "6c", 0, 0, 0.2097]]}}, "measured": ["Measured at an unlisted temperature: a = 4.395 Å and c = 30.440 Å (Feutelais et al., Materials Research Bulletin, 1993; COD 9012064). The relaxed volume is 8.5% larger. In the measured cell, the relaxed fractional coordinates put every atom within 0.27 Å of its measured place."], "notes_on_the_results": {"notes": ["Relaxed Bi₂Te₃: space group R-3m, 5 atoms in the primitive cell, 36.82 Å³ per atom, 7.22 g/cm³", "Neighbours: Bi has 6 Te (3 at 3.07 and 3 at 3.28 Å) [BiTe₆ octahedron, angles 85 to 92°]. Te1 has 6 Bi at 3.28 Å. Te2 has 3 Bi at 3.07 Å.", "The strongest bonds, judged by their lengths, form layers, and the shortest contact between those is Te–Te at 4.23 Å.", "DFT ends in this structure both from the starting structure and from a learned potential's guess.", "Formation energy: −0.273 eV per atom, from rhombohedral Bi (space group R-3m) and trigonal Te (space group P3_121).", "Magnetism: no moments survive from a start with parallel spins.", "Band gap (r²SCAN): 0.94 eV, direct, at Γ. Spin–orbit coupling, which is left out, may narrow or close this gap. In our tests on 266 insulators with bismuth, pooled over methods from PBE and r²SCAN to hybrids and G₀W₀, it took 0.45 eV off the gap in the median, and up to 1.7."]}, "run_times": {"this_calculation": ["ABINIT, r²SCAN single point, 2 runs (5 atoms, spin-polarised, light settings): 1.8 min (49 k-points) and 2.0 min (32 k-points) on 16 vCPUs.", "The learned potential PET-OMat, finite-difference Hessian to precondition DFT's relaxation, 6 runs (5 atoms): 7 to 10 s each on 4 vCPUs, summing to 48 s.", "ABINIT, r²SCAN relaxation, 6 runs (5 atoms): from 3.1 min (32 k-points, 3 steps) to 9.9 min (121 k-points, 5 steps) on 16 vCPUs, summing to 36 min.", "ABINIT, r²SCAN single point with band energies (5 atoms, 121 k-points, bands at 138 k-points): 2.5 min on 16 vCPUs (AMD EPYC).", "Together these used 11 vCPU-hours."]}}